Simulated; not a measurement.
{"formula": "LaIrB", "space_group": "Cmce", "property": "optical response and colour of a metal", "method": {"name": "r²SCAN", "program": "dft", "known_error": "In our tests on 21 metals, its reflectance near 633 nm missed the measured one by 4 percentage points in the median, but by 19 to 28 in copper, TiN and AuAl₂, and in an earlier test by 38 in VN."}, "notes": ["The spectrum is that of independent particles, without local fields or spin–orbit coupling. The free electrons' damping isn't calculated, but taken as 0.1 eV. The transitions between bands are smeared by 0.1 eV, and their lifetimes, which would smooth peaks and dips, are left out.", "A reflectance is a flat surface's at normal incidence, and the colour is that of its mirror reflection in daylight. They and ε are means over polarisations. The film is free-standing and has that mean ε, and the sunlight is AM1.5G. The sphere is far smaller than the wavelength, and a value for a range is a mean over photon energy. The dip is the lowest clear local minimum from 390 to 750 nm, and its place is only rough.", "r²SCAN misplaces the f levels of La, so the transitions from or to them are unreliable.", "The lowest plasmon is taken as the first energy at which ε₁ rises through zero with an ε₂ under 2, or under 5 if that zero is sharp. The strongest peak of energy loss can lie far higher. Over 8 eV ε₁ often grazes zero, so the plasmon can be many eV wide, and another zero could have counted. Its energy hasn't been tested against measurement."], "values": {"unscreened_plasma_energy_of_free_electrons_eV": 2.61, "least_unscreened_plasma_energy_over_polarisations_eV": 2.41, "polarisation_of_plasmon_and_onset": "along c", "lowest_plasmon_eV": 11.81, "interband_onset_eV": null, "reflectance_percent": {"450 nm": 44, "550 nm": 42, "633 nm": 44, "650 nm": 44}, "permittivity_at_633_nm": {"ε1": 5.7, "ε2": 15}, "dip_in_reflectance": {"wavelength_nm": 570, "reflectance_percent": 41}, "interband_ε2": {"0.5 eV": 75, "0.75 eV": 36, "1 eV": 21, "1.25 eV": 16, "1.5 eV": 15, "2 eV": 14, "3 eV": 14, "5 eV": 8.0}, "colour_CIELAB": {"L*": 72, "a*": 0, "b*": -2, "C*": 2}, "sunlight_absorbed_by_an_opaque_piece_percent": 51, "daylight_through_a_10_nm_film_percent": 31, "width_of_hyperbolic_range_eV": 0.0, "absorption_of_a_small_sphere_in_water_um2_per_um3": {"400 to 700 nm": 13, "700 to 1350 nm": 7.3}, "mean_interband_ε2_from_800_to_2500_nm": 28}, "structure": {"cell": {"a": 9.059, "b": 7.127, "c": 7.095}, "sites": [["La", "8d", 0.1806, 0, 0], ["Ir", "8f", 0, 0.1351, 0.3614], ["B", "8f", 0, 0.1617, 0.6583]], "relaxed_in": "r²SCAN", "starting_structure": "a guess, made by putting other elements into another crystal's structure, and relaxing or resizing it with learned potentials"}, "ground_state": {"method": "r²SCAN", "program": "dft", "energy_above_hull_meV_per_atom": 25, "magnetic_order": "none"}, "notes_on_the_results": {"notes": ["The free electrons' plasma energy is 2.61 eV (2.4 along a, 2.5 along b and 2.9 along c). The plasmon is given for light polarised along c, where the crystal conducts best. That polarisation's ε₁ first rises through zero at 1.54 eV, but with an ε₂ of 16 that is too damped to count as a plasmon. The lowest zero that is sharp, or has little loss, is the plasmon at 11.81 eV.", "For light polarised along c, the ε₂ of the transitions between bands is already over 1 at 0.3 eV, the lowest energy that is looked at, so no onset is given. A clear window, in which it stays under 1 just above the plasmon, is looked for only where the plasmon lies under 5 eV.", "At 633 nm, by axis, ε is 9.4 + 11i along a, 3.1 + 18i along b and 4.5 + 15i along c. Depending on the polarisation, it reflects 38% along a, 49% along b and 45% along c, a contrast of 11 points.", "The absorption of a small sphere of it in water has no strong, clear peak between 0.5 and 5 eV, but rises to 56 μm² per μm³ by 5 eV. The sphere's plasmon needs ε₁ near −3.5 and a small ε₂.", "From 4.36 eV to 5.45 eV, ε₁ is negative for one polarisation and positive for another, and that is the widest of several such stretches. But to count as hyperbolic it has to be larger in size than ε₂ in both, and no such range is 0.05 eV wide. Within that stretch it comes nearest at 4.60 eV, where ε is 2.0 + 8.6i along a, −0.78 + 8.6i along b and −1.6 + 9.6i along c."]}, "run_times": {"this_property": ["r²SCAN single point with independent-particle optics (12 atoms, 288 k-points, 144-point k-mesh for the optics, 199 bands, k·p interpolation between the k-points): 2.4 min on 4 vCPUs (AMD EPYC)."]}}